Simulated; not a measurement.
{"formula": "BaCu2SnSe4", "space_group": "Ama2", "property": "refractive index and optical absorption", "method": {"name": "r²SCAN+rVV10 by independent particles, moved to HSE06's gap, without excitons, local fields, phonons or spin–orbit coupling", "program": "dft", "known_error": "In our tests on 54 crystals with direct gaps over 1.2 eV, it missed the refractive index measured below the gap by 3% on average, while Abbe numbers were about a quarter too high, and absorption near the edge was often only half the measured."}, "notes": ["The onsets share the error of HSE06's gap. In our tests on 80 compounds of Cu or Ag, HSE06 missed the measured gap by 0.35 eV on average, and was usually too narrow.", "The remaining notes are on the crystal's structure and ground state.", "r²SCAN+rVV10 puts Cu's and Ag's filled d levels too high, so such a compound's gap is typically 0.6 to 1.1 eV too narrow, and can close."], "caution": "Some of these results are doubtful; see the notes after them.", "structure": {"cell": {"a": 11.031, "b": 11.232, "c": 6.745}, "sites": [["Ba", "4a", 0, 0, 0], ["Cu", "8c", 0.1297, 0.2201, 0.404], ["Sn", "4b", 0.25, 0.3514, 0.9044], ["Se", "4b", 0.25, 0.062, 0.253], ["Se", "4b", 0.25, 0.3901, 0.2763], ["Se", "8c", 0.0693, 0.2443, 0.7461]], "relaxed_in": "r²SCAN+rVV10", "starting_structure": "a measured one from the Crystallography Open Database"}, "values": {"refractive_index_at_long_wavelengths": 2.79, "electronic_permittivity": 7.79, "refractive_index_at_589_nm": 3.41, "refractive_index_at_589_nm_by_polarisation": {"along a": 3.44, "along b": 3.16, "along c": 3.61}, "birefringence_at_long_wavelengths": 0.178, "birefringence_at_589_nm": 0.451, "abbe_number": null, "onset_of_direct_absorption_at_1_per_μm_eV": 1.64, "onset_above_band_gap_eV": 0.07, "onset_of_direct_absorption_at_10_per_μm_eV": 2.08, "direct_absorption_at_589_nm_per_μm": 11, "efficiency_of_an_ideal_solar_cell_0.5_μm_thick_by_direct_absorption_percent": 28.7}, "measured": ["The measured optical gap is about 1.72 eV, at an unstated temperature, taken here to be of the form with space group Ama2 (quoted by Li et al., Advanced Science, 2018).", "A measured optical gap includes the effect of vibrations, which usually narrow it, by as much as 1 eV in the widest gaps. The exciton's binding lowers it too, and only some calculations include that. It can lie above a calculated one where the gap is indirect or forbidden, or where it is read from a Tauc plot, which depends on the kind of transition that is assumed."], "ground_state": {"method": "r²SCAN+rVV10", "program": "dft", "energy_above_hull_meV_per_atom": 4, "magnetic_order": "none"}, "notes_on_the_results": {"notes": ["Every transition is moved up by 0.75 eV, which makes the least direct gap 1.57 eV, as in HSE06. That is also its band gap.", "The transition across r²SCAN+rVV10's least direct gap, at Γ, is weak: its Kane energy 2|p|²/m is 0.85 eV, as a mean over polarisations (0.00 along a, 2.5 along b and 0.00 along c). The first transition at that point whose mean Kane energy is 1 eV or more lies 0.10 eV higher.", "Some polarisation reaches 1 per μm at 1.59 eV, and at 1.69 eV all of them do, a spread of 0.10 eV. By axis, it is first reached at 1.69 eV along a, 1.59 eV along b and 1.65 eV along c.", "Up to 9 eV, the mean ε₂, smoothed, has peaks of 6.4 at 2.4 eV, 4.8 at 3.2 eV, 8.5 at 5.3 eV and 7.5 at 6.5 eV.", "Light of 589 nm lies above the direct gap, so the index there is the real part of a complex one, which we haven't tested and which can change fast with the wavelength. The mean index doesn't rise from 656 nm to 486, where it is 3.35 and 2.84, so it has no Abbe number.", "Sunlight (AM1.5G) offers 26.6 mA/cm² above the band gap of 1.57 eV, of which a film 500 nm thick on a mirror, with no reflection at its front, absorbs 24.6. With only the radiative loss of a perfect absorber with that gap, a film's efficiency would be 28.7%.", "Spin–orbit coupling, which is left out, narrows the least direct gap by 0.07 eV, and may move the onsets by as much."]}, "run_times": {"this_property": ["HSE06 single point with band energies (16 atoms, 48 k-points, bands at 2 k-points): 2.1 min on 16 vCPUs (Intel Xeon).", "r²SCAN+rVV10 single point with independent-particle optics, 2 runs (16 atoms, 96 k-points): 42 s (1 k-point for the optics, 35 empty bands) and 7.2 min (86 empty bands) on 16 vCPUs (AMD EPYC).", "Together these used 2.7 vCPU-hours."]}}